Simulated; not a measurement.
{"material": "amorphous Ge₁₃Sb₅Se₈₂", "family": "selector and phase-change alloys", "design": {"base": "Se", "second": "Sb", "second_percent": 5, "third": "Ge", "third_percent": 13, "fourth": null, "fourth_percent": 0}, "nominal_atomic_percent": {"Ge": 13.0, "Sb": 5.0, "Se": 82.0}, "method": "One cell of this glass, which learned potentials quenched from the melt and DFT then relaxed. One cell's values scatter about the glass's. The melts were cooled under a load, which was chosen to bring six trial glasses near their measured densities. So fast a quench leaves more disorder than a real glass has, and the composition may really crystallise or unmix. VASP then calculated the cells in r²SCAN+rVV10 at one k-point, without spin. A cell counts as relaxed if no force is over 0.15 eV/Å. A learned potential proposes how the ions follow a strain or a field, and directions in which it slides are pinned. That can leave one cell's modulus a fifth too high. The moduli are Voigt's averages, an upper bound. Neighbours are counted within 0.4 Å of the sum of their covalent radii but not across four-membered rings, and their means are over the atoms. The mean bond length averages each kind of bond's median. The formation energy is from the elements' crystals and molecules, whose runs had their own cutoff and k-meshes, with no correction. The electrons' responses are plain r²SCAN's. The spectrum is of independent electrons on a finer mesh, with the empty bands raised by HSE06's shift. Tauc's line is fitted where α is 100,000 to 400,000 per cm. The index is at 1550 nm, from that spectrum alone. The index leaves out the defects' absorption, below the Tauc gap or under 0.25 eV in r²SCAN. A nearly gapless cell's index can be a fifth from the others'.", "check_against_measurements": {"summary": "Against measurements on chalcogenide films and glasses, this method's mean error, and its root-mean-square error in a change, were: density 3% low and 4% (32 cases, and 1 with no value); Young's modulus 14% low and 20% (32 cases); index 7% high and 11% (18 cases); dielectric constant κ 4% high and 24% (8 cases, and 2 with no value); Tauc gap 22% low and 29% (27 cases). Over amorphous materials of all sorts, they were 1% high and 2% for 50 bond lengths, and 1% high and 13% for 53 coordination numbers. Between like materials the Tauc gap did no better than predicting no change. There were too few cases to judge dielectric constant κ. No formation energy or thermal conductivity was compared.", "properties": {"density": {"bar": "met", "least_change_taken_as_resolved": "10%"}, "Young's modulus": {"bar": "missed, with an error in a change of 20%, against a bar of 13% and 44% for predicting no change", "least_change_taken_as_resolved": "22%"}, "refractive index": {"bar": "missed, with an error in a change of 11%, against a bar of 3.5% and 22% for predicting no change", "least_change_taken_as_resolved": "13%"}, "mean bond length": {"bar": "missed, with an error in a change of 2.7% among films, against a bar of 2% and 22% for predicting no change", "least_change_taken_as_resolved": "4%"}, "mean coordination number": {"bar": "missed, with an error in a change of 13% (15% among films), against a bar of 10% and 69% for predicting no change", "least_change_taken_as_resolved": "17%"}}, "failed": {"Tauc gap, between like materials": "an error in a change of 29%, against a bar of 9% and 24% for predicting no change"}}, "atoms_in_the_cell": {"Ge": 13, "Sb": 4, "Se": 80}, "density_g_per_cm3": 4.348, "youngs_modulus_gpa": 14.501, "mean_coordination": 2.309, "mean_bond_length_angstrom": 2.406, "formation_energy_ev_per_atom": -0.047, "refractive_index": 2.685, "tauc_gap_ev": 1.529, "bulk_modulus_gpa": 11.304, "shear_modulus_gpa": 5.637, "hse06_gap_between_levels_at_gamma_ev": 0.308, "failures": ["It gave no response to a field. Its gap in r²SCAN is under 0.25 eV, which is too narrow for a finite field."], "structure_from_the_learned_potential": {"cubic_cell_side_angstrom": 14.458, "positions_angstrom": {"Ge": [[0.118, 9.675, 7.163], [5.94, 1.975, 6.207], [11.488, 12.983, 3.618], [4.972, 9.921, 2.831], [0.603, 12.591, 8.062], [6.215, 7.93, 7.615], [7.539, 9.931, 0.294], [11.29, 13.766, 0.612], [10.348, 12.148, 6.944], [3.025, 2.923, 6.001], [0.373, 7.323, 4.466], [2.714, 0.639, 13.201], [7.55, 14.064, 7.815]], "Sb": [[5.455, 1.723, 1.165], [4.454, 9.369, 11.248], [14.24, 3.316, 5.11], [11.597, 5.014, 7.569]], "Se": [[1.914, 2.859, 12.83], [12.934, 8.368, 1.639], [3.803, 11.19, 4.433], [3.657, 9.731, 0.817], [10.731, 1.992, 9.212], [1.933, 4.894, 6.456], [12.749, 12.252, 1.747], [5.288, 5.781, 7.28], [3.157, 12.772, 2.768], [10.271, 7.41, 11.912], [8.576, 3.233, 4.25], [1.853, 5.8, 3.346], [7.747, 5.404, 3.891], [14.182, 9.306, 3.4], [9.15, 1.014, 10.571], [4.618, 9.393, 8.648], [8.113, 2.94, 6.535], [13.278, 3.055, 7.523], [2.812, 2.323, 1.405], [9.574, 6.678, 3.138], [0.585, 5.016, 10.407], [7.996, 1.992, 14.22], [12.963, 9.845, 11.188], [1.376, 2.84, 10.471], [7.719, 3.808, 12.773], [12.592, 14.375, 5.16], [14.234, 3.784, 1.18], [1.437, 1.281, 5.332], [5.083, 0.659, 13.27], [11.031, 3.921, 13.218], [10.628, 9.624, 11.466], [6.956, 11.12, 2.267], [10.476, 3.332, 0.903], [12.355, 8.801, 7.476], [1.072, 5.731, 1.1], [10.775, 11.085, 4.856], [9.895, 9.506, 0.576], [13.169, 13.764, 8.942], [10.899, 7.537, 4.878], [12.179, 4.497, 2.148], [12.78, 6.048, 4.961], [5.368, 4.378, 0.917], [5.439, 4.365, 13.059], [12.199, 1.877, 12.473], [8.52, 10.717, 7.613], [1.858, 13.339, 11.833], [10.337, 13.09, 13.001], [12.307, 1.904, 3.868], [5.487, 5.51, 9.598], [8.229, 7.662, 8.978], [1.615, 8.039, 6.356], [2.727, 7.497, 11.801], [10.177, 7.329, 14.358], [1.94, 11.246, 1.459], [4.839, 3.007, 4.399], [6.274, 7.945, 14.257], [7.066, 1.289, 9.45], [4.366, 2.428, 7.92], [0.077, 11.702, 5.917], [7.576, 12.145, 9.202], [8.013, 13.33, 13.359], [6.022, 14.066, 5.999], [11.041, 4.224, 10.032], [12.956, 0.952, 14.408], [13.919, 10.537, 13.194], [7.849, 5.411, 9.617], [14.416, 8.495, 14.294], [12.855, 6.944, 8.828], [2.304, 6.431, 9.694], [7.252, 11.197, 12.736], [6.664, 8.106, 11.927], [2.417, 14.132, 8.195], [1.833, 0.242, 0.924], [1.081, 10.519, 9.172], [11.78, 11.901, 8.865], [9.747, 14.085, 2.39], [5.519, 7.841, 3.894], [3.442, 13.216, 10.114], [9.668, 14.395, 6.753], [6.858, 8.966, 5.525]]}}, "structure_relaxed_by_dft": {"cubic_cell_side_angstrom": 14.357, "positions_angstrom": {"Ge": [[0.084, 9.599, 7.215], [6.007, 2.063, 5.978], [11.522, 12.874, 3.479], [4.93, 9.859, 2.881], [0.63, 12.547, 8.02], [6.147, 7.889, 7.637], [7.487, 9.889, 0.296], [11.337, 13.687, 0.453], [10.328, 12.037, 6.752], [3.023, 2.884, 5.97], [0.39, 7.191, 4.533], [2.587, 0.672, 13.251], [7.408, 13.855, 7.442]], "Sb": [[5.16, 1.43, 1.49], [4.494, 9.3, 11.341], [14.13, 3.303, 5.108], [11.394, 4.907, 7.45]], "Se": [[2.256, 3.018, 12.853], [12.847, 8.432, 1.704], [3.712, 11.126, 4.452], [3.678, 9.7, 0.819], [10.511, 1.855, 8.983], [1.863, 4.76, 6.556], [12.834, 12.216, 1.61], [4.954, 5.901, 7.224], [2.996, 12.705, 2.829], [10.375, 7.242, 11.834], [8.596, 3.292, 3.974], [1.905, 5.662, 3.447], [7.784, 5.492, 3.684], [14.28, 9.2, 3.421], [9.0, 0.735, 10.318], [4.633, 9.396, 8.744], [8.199, 2.985, 6.267], [13.091, 2.946, 7.465], [2.661, 2.287, 1.688], [9.608, 6.817, 3.044], [0.6, 4.937, 10.409], [8.013, 1.9, 0.275], [12.819, 9.839, 11.065], [1.897, 3.003, 10.485], [7.653, 3.054, 12.739], [12.622, 14.296, 5.018], [14.258, 4.046, 0.816], [1.456, 1.243, 5.285], [4.934, 0.427, 13.455], [10.77, 3.938, 13.011], [10.489, 9.457, 11.297], [6.943, 11.025, 2.316], [10.617, 3.356, 0.896], [12.207, 8.752, 7.61], [1.272, 5.896, 1.147], [10.825, 10.949, 4.683], [9.883, 9.552, 0.458], [13.105, 13.75, 8.887], [10.854, 7.598, 4.883], [12.227, 4.773, 1.893], [12.655, 5.951, 4.898], [5.468, 4.105, 1.126], [5.706, 4.395, 13.244], [12.051, 2.008, 12.187], [8.698, 10.442, 7.575], [1.639, 13.441, 11.772], [10.319, 13.022, 12.766], [12.32, 1.88, 3.715], [5.073, 5.508, 9.543], [8.063, 7.338, 9.051], [1.571, 7.939, 6.454], [2.69, 7.489, 11.983], [10.186, 7.338, 14.302], [1.909, 11.192, 1.403], [4.812, 3.237, 4.31], [6.287, 7.857, 14.288], [6.897, 1.027, 9.241], [4.503, 2.385, 7.776], [0.039, 11.591, 5.91], [7.434, 11.96, 8.847], [8.022, 13.235, 13.312], [5.925, 14.07, 5.582], [10.624, 4.104, 9.86], [12.909, 1.055, 14.079], [13.741, 10.535, 13.076], [7.389, 5.105, 9.582], [14.286, 8.514, 14.197], [12.559, 6.798, 8.856], [2.002, 6.707, 9.834], [7.16, 11.169, 12.632], [6.671, 7.928, 11.933], [2.445, 14.098, 8.2], [1.556, 0.321, 1.022], [1.123, 10.508, 9.167], [11.646, 11.942, 8.757], [9.792, 14.0, 2.236], [5.412, 7.786, 3.986], [3.325, 13.133, 10.164], [9.534, 14.227, 6.413], [6.868, 8.911, 5.565]]}}, "run_times": ["melt and quench on a learned NEP in LAMMPS, and an anneal on PET-MAD-S 1.6, 6 runs (97 to 102 atoms): 985 to 1,339 s each on 4 vCPUs (AMD EPYC).", "r²SCAN+rVV10 relaxation in VASP, 6 runs (97 to 102 atoms): 370 to 2,377 s each on 16 vCPUs (AMD EPYC, Intel Xeon).", "r²SCAN response to a field in VASP, with no result: 104 s on 16 vCPUs (AMD EPYC).", "r²SCAN+rVV10 elastic constants in VASP, 6 runs (97 to 102 atoms): 878 to 2,008 s each on 16 vCPUs (AMD EPYC, Intel Xeon).", "HSE06 levels in VASP, 4 runs (97 to 102 atoms): 215 to 288 s each on 16 vCPUs (AMD EPYC).", "r²SCAN optical spectrum in VASP, 4 runs (97 to 102 atoms): 747 to 1,103 s each on 16 vCPUs (AMD EPYC, Intel Xeon).", "r²SCAN response to a field in VASP, 3 runs (98 to 102 atoms): 2,368 to 3,530 s each on 16 vCPUs (AMD EPYC).", "r²SCAN+rVV10 force constants in VASP, 3 runs (98 to 102 atoms): 470 to 765 s each on 16 vCPUs (AMD EPYC)."]}